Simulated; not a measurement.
{"formula": "NbPd4Cu2", "space_group": "P1", "property": "plasma frequency and Fermi velocity", "method": {"name": "r²SCAN", "program": "The DFT code and BoltzTraP2 26.3.1", "known_error": "In our tests on 28 metals, its plasma frequencies missed the measured ones by 13% in the median and were mostly too high, most of all in the magnets Fe and FeSn, at 1.7 and 2.6 times the measured."}, "notes": ["BoltzTraP2 interpolated the bands from 4082 irreducible k-points. The sums over the Fermi surface are at 300 K, without spin–orbit coupling. The plasma frequency is Drude's, unscreened. All electrons are taken to have one mean free path λ, which isn't calculated. Correlations that make electrons heavier are left out."], "structure": {"cell": {"a": 5.465, "b": 6.123, "c": 6.657, "alpha": 111.3, "beta": 91.57, "gamma": 102.92}, "sites": [["Nb", "1a", 0, 0, 0], ["Nb", "1a", 0.415, 0.7012, 0.5822], ["Pd", "1a", 0.0694, 0.2759, 0.439], ["Pd", "1a", 0.1418, 0.5747, 0.863], ["Pd", "1a", 0.2268, 0.8633, 0.2993], ["Pd", "1a", 0.3692, 0.4271, 0.1548], ["Pd", "1a", 0.5042, -0.0004, 0.9992], ["Pd", "1a", 0.6407, 0.5659, 0.8596], ["Pd", "1a", 0.8635, 0.4129, 0.1418], ["Pd", "1a", 0.9127, 0.7263, 0.5751], ["Cu", "1a", 0.2862, 0.1394, 0.7153], ["Cu", "1a", 0.5774, 0.2809, 0.4375], ["Cu", "1a", 0.7123, 0.8599, 0.2903], ["Cu", "1a", 0.776, 0.1434, 0.7078]], "relaxed_in": "r²SCAN", "starting_structure": "a calculated one from the Alexandria database"}, "values": {"plasma_frequency_eV": 2.29, "rms_fermi_velocity_1e5_m_per_s": 2.37, "resistivity_times_mean_free_path_1e-16_ohm_m2": 25.2, "lowest_plasma_frequency_eV": 1.68, "highest_plasma_frequency_eV": 2.79, "resistivity_times_mean_free_path_along_best_axis_1e-16_ohm_m2": 18.2, "resistivity_times_mean_free_path_along_worst_axis_1e-16_ohm_m2": 43.1}, "ground_state": {"method": "r²SCAN", "program": "dft", "energy_above_hull_meV_per_atom": 88, "magnetic_order": "none"}, "notes_on_the_results": {"notes": ["The plasma frequency is 2.79 eV at 5° from a, 2.26 at 6° from c and 1.68 normal to the ac plane, with a root mean square of 2.29. On their own k-mesh, these sums have 0.51 states per eV and atom at the Fermi level.", "The resistivity times λ is 18.2 × 10⁻¹⁶ Ω m² at 6° from a, 24.4 at 8° from c and 43.1 normal to the ac plane, with a harmonic mean of 25.2."]}, "run_times": {"this_property": ["r²SCAN single point with band energies, 14 runs (14 atoms, 240 k-points): from 32 s (bands at 320 k-points) to 3.3 min (bands at 680 k-points) on 16 vCPUs, summing to 23 min.", "BoltzTraP2, band interpolation and Boltzmann transport, 3 runs (14 atoms): from 4 s (6 bands, 197 irreducible k-points) to 9 s (7 bands, 1,514 irreducible k-points) on 4 vCPUs (AMD EPYC), summing to 18 s.", "BoltzTraP2, band interpolation and Boltzmann transport (14 atoms, 7 bands, 4,082 irreducible k-points): 46 s on 32 vCPUs (AMD EPYC).", "Together these used 6.6 vCPU-hours."]}}